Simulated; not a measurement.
{"formula": "CdP4", "space_group": "P2_1/c", "property": "an insulator's quasiparticle gap, with spin–orbit coupling", "method": {"name": "G₀W₀ with spin–orbit coupling, starting from the crystal as relaxed in r²SCAN", "program": "dft", "run_in": "G₀W₀ with spin–orbit coupling", "as_run": ["G₀W₀ from r²SCAN, by the DFT code, on the structure that r²SCAN relaxed in the DFT code, with the screening's full dependence on frequency and without phonons. Each band edge is then moved as spin–orbit coupling moves it in r²SCAN."], "by_quantity": ["band gap, least direct gap: G₀W₀ from r²SCAN, plus r²SCAN's shift by spin–orbit coupling"], "in_general": "One step of many-body perturbation theory corrects the band edges, usually r²SCAN's. With elements beyond Ni, each then moves as spin–orbit coupling moves it in r²SCAN. Excitons and phonons are left out. On 23 heavy-atom crystals it missed measured gaps by 0.2 eV on average and 0.9 at worst, mostly too wide. Beyond those, CsF's was 0.8 too narrow. Copper's filled d levels make gaps about 1 eV too narrow, probably partly because our basis is incomplete. The DFT code calculates the quasiparticle levels, and r²SCAN's with and without the coupling. Our own scripts extrapolate the first in plane waves and k-points, interpolate them onto the crystal's denser bands, and add the coupling's effect.", "caveats": ["No parameter was fitted to measurement, but r²SCAN is G₀W₀'s usual start here because it came nearest to measured gaps in tests, which may have included this crystal."]}, "notes": ["G₀W₀ from r²SCAN, by the DFT code, on the structure that r²SCAN relaxed in the DFT code, with the screening's full dependence on frequency and without phonons. Each band edge is then moved as spin–orbit coupling moves it in r²SCAN."], "caution": "Some of these results are doubtful; see the notes after them.", "values": {"band_gap_by_G₀W₀_plus_r²SCAN's_shift_by_spin–orbit_coupling_in_eV": 1.05, "least_direct_gap_by_G₀W₀_plus_r²SCAN's_shift_by_spin–orbit_coupling_in_eV": 1.2, "excess_of_the_least_direct_gap_over_the_band_gap_by_G₀W₀_plus_r²SCAN's_shift_by_spin–orbit_coupling_in_eV": 0.16}, "structure": {"cell": {"a": 5.29, "b": 5.176, "c": 7.662, "beta": 99.48}, "sites": [["Cd", "2a", 0, 0, 0], ["P", "4e", 0.2622, 0.2104, 0.7517], ["P", "4e", 0.3995, 0.602, 0.1002]], "relaxed_in": "r²SCAN", "starting_structure": "a measured one from the Crystallography Open Database"}, "notes_on_the_results": {"notes": ["Band gap in G₀W₀, with spin–orbit coupling: 1.05 eV, indirect, from Γ to a point near k = (0.11, 0, −0.18). At their nearest, the two edges' k-points lie 0.18 Å⁻¹ apart. The least direct gap is 1.20 eV, at a point near k = (0.04, 0, −0.04). Here k is in the reciprocal axes of the conventional cell. Without the coupling the band gap is 1.05 eV. The steps and the error that follow are of that gap.", "In r²SCAN, G₀W₀'s two edge states lie 0.62 eV apart. With bare exact exchange in place of r²SCAN's exchange and correlation they would lie 5.5 eV apart, so screening takes back 4.5 eV. The quasiparticles' weights Z are 0.77 at the top and 0.78 at the bottom.", "Convergence: 72 k-points, with the screening and the empty bands cut off at 100 eV, give an unconverged 0.94 eV. Extrapolating the mesh, from 36 and 72 points, changes that by 0.00 eV. Extrapolating the basis, by runs with harder PAW files and cutoffs of up to 260 eV on a coarser mesh, and by a remainder that is fitted to higher cutoffs in small cells, changes it by +0.11 eV. An edge lies between the mesh's points, where the correction is interpolated. The numerical error is about ±0.06 eV, mostly from the basis."], "on_the_method": {"caveats": ["An edge lies between the mesh's points, where the correction is interpolated. The numerical error is about ±0.06 eV, mostly from the basis."], "uncertainty_of_the_calculation": {"band gap": "0.06 eV"}}}, "run_times": {"this_calculation": ["G₀W₀@r²SCAN quasiparticle energies with their ground state, 3 runs (10 atoms): from 2.8 min (36 k-points, 510 bands, 100 eV screening cutoff) to 6.9 min (72 k-points, 510 bands, 100 eV screening cutoff) on 16 vCPUs, summing to 15 min.", "G₀W₀@r²SCAN quasiparticle energies with their ground state, 3 runs (10 atoms, 4 k-points): from 31 s (510 bands, 100 eV screening cutoff) to 2.0 min (1,036 bands, 165 eV screening cutoff) on 4 vCPUs, summing to 3.5 min.", "r²SCAN single point with band energies, 2 runs (10 atoms, 108 k-points): 6 s (bands at 3 k-points) and 12 s (bands at 35 k-points) on 4 vCPUs.", "r²SCAN+SOC single point with band energies (10 atoms, 72 k-points, with a search for the band edges over many further k-points): 2.8 min on 16 vCPUs (Intel Xeon).", "Together these used 5.0 vCPU-hours."]}}